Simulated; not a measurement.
{"material": "amorphous Si₈₄Mg₁₆ oxynitride with 49% N", "nominal_atomic_percent": {"Mg": 6.46, "N": 29.23, "O": 30.42, "Si": 33.9}, "how_its_cells_were_made": "The learned potential PET-MAD-S 1.6 cooled 6 melts of about 100 atoms (starting temperature 3800 to 4400 K) at 84 to 97 K/ps, with its pressure corrected to DFT's, to 45% of their starting temperature, and then to 300 K in a few ps. VASP, in r²SCAN+rVV10 without spin, then relaxed each glass's atoms and volume at 0 K. Springs kept the hot anions from pairing. So fast a quench leaves more disorder than a real glass has, and the composition may really crystallise or unmix.", "cell": "Number 3 of 6. One cell's values scatter about the glass's.", "atoms_in_the_cell": {"Mg": 7, "N": 30, "O": 30, "Si": 34}, "structure": {"method": "A learned potential's quench, last relaxed in r²SCAN+rVV10 by our DFT code.", "cubic_cell_side_angstrom": 10.695, "positions_angstrom": {"Mg": [[2.16, 7.5, 6.78], [2.25, 1.04, 0.38], [10.51, 7.33, 4.02], [7.26, 7.6, 3.41], [7.73, 10.37, 1.84], [5.61, 4.71, 10.06], [5.2, 10.57, 3.94]], "N": [[10.43, 9.15, 2.86], [4.82, 6.45, 10.06], [6.25, 9.82, 0.63], [3.69, 1.24, 4.79], [3.81, 7.39, 7.93], [9.13, 4.6, 7.81], [6.38, 5.85, 3.56], [9.18, 10.12, 5.22], [10.5, 3.21, 2.38], [0.89, 3.28, 7.88], [6.85, 1.07, 9.4], [10.48, 7.18, 1.0], [2.42, 0.26, 6.67], [5.03, 3.41, 3.69], [3.79, 9.02, 10.17], [3.35, 3.12, 6.4], [7.84, 3.43, 3.3], [1.63, 5.02, 1.31], [10.44, 4.8, 10.38], [1.42, 6.22, 3.9], [8.19, 2.43, 0.93], [10.51, 10.39, 7.33], [8.37, 8.39, 6.97], [1.92, 6.86, 9.87], [0.57, 0.69, 4.71], [2.35, 3.92, 3.98], [8.6, 6.82, 9.66], [4.95, 1.19, 7.7], [6.5, 8.64, 8.91], [1.6, 0.89, 9.17]], "O": [[4.84, 3.08, 9.7], [9.14, 0.84, 2.88], [8.35, 5.5, 1.39], [7.3, 0.22, 6.89], [8.02, 8.13, 1.66], [9.67, 2.01, 9.33], [9.52, 2.18, 6.43], [8.59, 10.52, 10.5], [6.86, 3.18, 7.56], [8.84, 6.38, 4.05], [1.68, 8.95, 8.33], [2.02, 0.27, 2.13], [6.62, 9.24, 4.71], [10.63, 4.28, 5.5], [6.94, 6.06, 7.71], [7.65, 4.34, 10.02], [1.16, 2.67, 0.06], [4.27, 0.81, 10.67], [6.46, 1.03, 3.01], [7.66, 4.58, 5.59], [1.04, 9.35, 0.11], [3.9, 5.64, 2.5], [2.09, 8.25, 2.05], [3.03, 4.69, 8.73], [6.38, 1.93, 5.39], [1.99, 5.38, 6.45], [5.99, 4.31, 1.33], [2.66, 9.55, 4.29], [0.33, 7.96, 5.98], [4.27, 9.77, 2.24]], "Si": [[7.03, 10.04, 9.89], [7.6, 4.08, 1.02], [0.63, 2.23, 9.24], [0.55, 8.6, 1.5], [7.61, 9.65, 5.93], [4.65, 9.98, 0.6], [10.14, 10.52, 3.71], [6.46, 2.43, 3.82], [0.84, 6.06, 0.21], [3.62, 3.02, 4.61], [2.35, 5.28, 2.82], [5.17, 1.6, 9.42], [9.05, 5.11, 9.46], [1.33, 4.93, 4.95], [7.54, 4.62, 7.16], [2.16, 8.56, 9.86], [3.4, 6.21, 9.15], [1.4, 10.52, 7.96], [10.13, 0.74, 6.04], [2.68, 9.62, 2.65], [4.88, 7.94, 9.2], [10.21, 3.62, 6.92], [0.46, 3.82, 1.02], [3.66, 1.44, 6.64], [8.77, 7.01, 0.78], [5.29, 4.88, 2.79], [9.93, 8.97, 6.55], [7.64, 7.46, 8.33], [9.07, 2.48, 2.45], [2.22, 0.29, 4.98], [6.48, 1.67, 7.0], [8.37, 1.49, 10.18], [2.37, 4.07, 7.41], [7.8, 5.12, 4.07]]}}, "density": {"method": "The volume that VASP's r²SCAN+rVV10 gave after the learned potential's quench.", "known_error": "It was 4% from the measured density (root mean square) in 45 oxide glasses and dense films.", "g_per_cm3": 2.75}, "thermal_conductivity": {"method": "Calculated by the harmonic theory of Allen and Feldman, in r²SCAN+rVV10 without spin, by our plane-wave PAW DFT code. That relaxed the cell's atoms again at its volume, to 0.003 eV/Å, and found its force constants by perturbation theory, at 500 eV and Γ. They were interpolated to 4×4×4 wavevectors, with the long-ranged forces of the Born charges. A mode's diffusivity sums its couplings to the others by the heat flux, and we gave that sum's delta function a Gaussian's standard deviation of 1.6 meV, which is four spacings of the lower half of the modes. The modes have Bose–Einstein statistics, and the structure is frozen at every temperature. Anharmonicity, the long free paths of sound waves, any electrons' heat and a film's interfaces are left out.", "known_error": "It usually reads low, and it failed its check on films. For about 55 bulk oxide glasses at room temperature, it gave a median 0.8 of the measured value, and 0.65 to 1.1 for eight in ten. About a quarter of those were measured as diffusivities, which we multiplied by our own heat capacities. For 19 oxide and nitride films the median was 0.8 too, but that range was 0.5 to 1.6, and it predicted the changes between one laboratory's films no better than assuming none. In–Zn and In–Ga–Zn oxides read 0.45 to 0.75, and no oxide of Hf or Zr could be checked. Other temperatures are nearly unchecked, and the cold values can be much lower still, as Si₃N₄'s was at 100 K.", "at_300_k_w_per_m_k": 1.1, "along_x_y_and_z_at_300_k_w_per_m_k": [1.08, 1.07, 1.15], "by_temperature_w_per_m_k": {"100 K": 0.454, "150 K": 0.692, "200 K": 0.869, "250 K": 1.0, "300 K": 1.1, "400 K": 1.23, "500 K": 1.32, "600 K": 1.37}}, "dielectric_response": {"method": "Perturbation theory in r²SCAN+rVV10 by our DFT code, on a shifted 2×2×2 mesh, with the ions' part from the harmonic modes at Γ. One soft mode can dominate that part in a cell.", "known_error": "These weren't themselves checked against measurements. In 356 oxide cells both constants were a median 2% above those of a method in VASP, whose static constant erred by about 25% against measured oxides. That one was 1.6 to 1.8 times too high for five of nine films with much La or Zr, and only 0.4 to 0.6 of the four highest measured constants, those of Nb₂O₅, SrTa₂O₆, LaLuO₃ and a bismuth borate.", "electronic_dielectric_constant": 3.12, "static_dielectric_constant": 7.45, "mean_born_charges_e": {"Mg": 2.14, "N": -2.18, "O": -1.87, "Si": 3.13}}, "run_times": ["r²SCAN+rVV10 relaxation, perturbation theory with a field and Allen–Feldman sums in our DFT code (101 atoms): 405 s on 16 vCPUs (AMD EPYC)."]}